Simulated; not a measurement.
{"formula": "Sr2Mn2O4Se", "space_group": "Pnma", "property": "refractive index and optical absorption", "method": {"name": "r²SCAN by independent particles, moved to HSE06's gap, without excitons, local fields, phonons or spin–orbit coupling", "program": "dft", "known_error": "We have no test on magnets, and in our tests on 54 other crystals with direct gaps over 1.2 eV, it missed the refractive index measured below the gap by 3% on average."}, "notes": ["In a magnet one shift for all transitions is crude, and those within an ion's own shell, which colour many such crystals, are missing.", "The onsets share the error of HSE06's gap. In our tests on 44 magnetic insulators of 3d metals, HSE06 missed the measured gap, mostly an edge of absorption, by 0.7 eV on average, and was usually too wide.", "Coordinates of k are in the reciprocal axes of the conventional cell.", "The remaining notes are on the crystal's structure and ground state.", "r²SCAN can choose the wrong magnetic order, or give one to a crystal that really has none."], "caution": "The crystal's structure or ground state is in some doubt; see the notes after the results.", "structure": {"cell": {"a": 9.435, "b": 10.341, "c": 6.287}, "sites": [["Sr", "8d", 0.13, 0.0495, 0.2309], ["Mn", "4c", 0.1168, 0.25, 0.7196], ["Mn", "4c", 0.3786, 0.25, 0.5359], ["O", "8d", 0.0235, 0.1286, 0.8943], ["O", "8d", 0.2304, 0.1267, 0.5733], ["Se", "4c", 0.3888, 0.25, 0.1013]], "relaxed_in": "r²SCAN", "starting_structure": "a calculated one from the Materials Project"}, "values": {"refractive_index_at_long_wavelengths": 2.09, "electronic_permittivity": 4.38, "refractive_index_at_589_nm": 2.18, "refractive_index_at_589_nm_by_polarisation": {"along a": 2.21, "along b": 2.07, "along c": 2.25}, "birefringence_at_long_wavelengths": 0.123, "birefringence_at_589_nm": 0.177, "abbe_number": 17, "onset_of_direct_absorption_at_1_per_μm_eV": 3.56, "onset_above_band_gap_eV": 0.69, "onset_of_direct_absorption_at_10_per_μm_eV": 4.05, "direct_absorption_at_589_nm_per_μm": 0, "efficiency_of_an_ideal_solar_cell_0.5_μm_thick_by_direct_absorption_percent": 1.0}, "ground_state": {"method": "r²SCAN", "program": "dft", "energy_above_hull_meV_per_atom": 0, "magnetic_order": "antiferromagnetic"}, "notes_on_the_results": {"notes": ["Every transition is moved up by 1.35 eV, which makes the least direct gap 2.87 eV, as in HSE06. That is also its band gap.", "The transition across r²SCAN's least direct gap, at the zone-boundary point k = (0, 0, 0.5), is forbidden or nearly so: its Kane energy 2|p|²/m is under 0.01 eV. The first transition at that point whose mean Kane energy is 1 eV or more lies 0.74 eV higher.", "Direct absorption that is under 1 per μm, but can still matter in a thick piece, begins at the least direct gap of 2.87 eV.", "Some polarisation reaches 1 per μm at 3.52 eV, and at 4.08 eV all of them do, a spread of 0.57 eV. By axis, it is first reached at 3.52 eV along a, 4.08 eV along b and 3.57 eV along c.", "Up to 10 eV, the mean ε₂, smoothed, has peaks of 3.7 at 4.5 eV, 4.7 at 5.6 eV, 4.9 at 6.8 eV and 5.5 at 8.4 eV.", "Sunlight (AM1.5G) offers 2.6 mA/cm² above the band gap of 2.87 eV, of which a film 500 nm thick on a mirror, with no reflection at its front, absorbs 0.4. With only the radiative loss of a perfect absorber with that gap, a film's efficiency would be 1.0%.", "The remaining notes are on the crystal's structure and ground state.", "Without a U, the gap in r²SCAN of a compound with moments on an open d shell can be several times too narrow."]}, "run_times": {"this_property": ["HSE06 single point with band energies (36 atoms, 18 k-points, bands at 6 k-points, spin-polarised): 2.5 min on 32 vCPUs (AMD EPYC).", "r²SCAN single point with independent-particle optics, 2 runs (36 atoms, 60 k-points, spin-polarised): 2.1 min (1 k-point for the optics, 134 empty bands) and 80 min (203 empty bands) on 16 vCPUs (AMD EPYC).", "Together these used 23 vCPU-hours."]}}